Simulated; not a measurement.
{"property": "migration barrier of a dopant or an impurity", "host": "Pt", "host_structure": "fcc", "guest": "Cr", "defect": "Cr on a site of Pt, paired with a vacancy of Pt", "definition": "The highest point of the lowest path that was found on which the guest can travel without end in at least one direction, counted from the defect's lowest form (a form is a relaxed local minimum). As for diffusion in equilibrium, the path needn't pass through that form, though a guest that starts there has to get out of it first. Only paths on which the vacancy stays within 4.0 Å of the guest's site count, so the path has any way that the vacancy needs round the guest as well as their exchange. It leaves out the energy to form the vacancy.", "method": "Plane-wave PAW DFT in our DFT code, on the host's r²SCAN lattice, with the supercell fixed and all atoms free. Forms were relaxed from many starts and joined by climbing-image elastic bands, in r²SCAN at 420 eV, in 108 sites with 2×2×2 k-points. In all it took 9 relaxations and 9 bands in r²SCAN. r²SCAN's barrier is from single points on the deciding structures, at 520 eV with 4×4×4 k-points. The moments were free, from one start in which none was reversed. There is no zero-point, thermal, spin–orbit or added dispersion term.", "known_errors": "r²SCAN missed 10 measured activation energies of solutes in Cu and Al by 0.23 eV on average (at worst 0.56 too low). No other host was checked. The search can miss a lower form or path. A second one, with other random starts and twice the effort, moved 3 of 97 barriers by over 0.1 eV. VASP, on the same structures, came within 0.02 eV of 18 r²SCAN barriers of closed-shell defects in hosts with a gap, on average, and 0.11 at worst.", "doubts": ["Some of these results are doubtful; see the notes after them."], "migration_barrier_eV": {"r2SCAN": 1.28}, "r2SCAN_barrier_is_for_travel": "in all three dimensions, to within about 0.05 eV", "highest_hop_in_which_the_guest_moves": {"top_over_the_lowest_form_eV": {"r2SCAN": 1.12}, "top_over_its_own_lower_end_in_r2SCAN_as_relaxed_eV": 1.11}, "diffusion_by_thermal_vacancies": {"about": "The activation energy is the formation energy, less the binding (positive if they attract), plus the migration barrier, all in r²SCAN.", "r2SCAN_vacancy_formation_eV": 0.58, "r2SCAN_binding_of_the_lowest_pair_eV": 0.04, "r2SCAN_activation_energy_eV": 1.82}, "directions": {"about": "These are r²SCAN's as relaxed, and those by extent count from form A. Directions and planes are in the conventional cell, and stand for their equivalents, which together may span more dimensions than one path does. All but the lowest had a lighter search, and so are upper bounds.", "r2SCAN_barriers_by_extent_of_travel_eV": {"in all three dimensions": 1.46}}, "path": {"about": "Structures and energies here are r²SCAN's as relaxed, before the final single points, and energies count from form A. A letter stands for all of a form's copies by symmetry, and a hop may be taken either way. Up to five of the lowest forms are listed, with those on the path. Other atoms than those named may lie well off their sites.", "forms": {"A": {"r2SCAN_energy_eV": 0.0, "is": "Cr on a site of Pt, with a site of Pt empty 3.9 Å from its own. Nearest to the guest are 12 Pt at 2.73 to 2.76 Å."}, "B": {"r2SCAN_energy_eV": 0.09, "is": "Cr on a site of Pt, with a site of Pt empty 2.8 Å from its own. Nearest to the guest are 11 Pt at 2.67 to 2.83 Å."}}, "hops": [{"hop": 1, "between": ["B", "A"], "largest_moves": "Pt by 2.6 Å", "r2SCAN_energies_along_it_eV": [0.09, 0.41, 1.19, 1.47, 1.17, 0.28, 0.0], "is_the_highest": true}, {"hop": 2, "between": ["B", "B"], "largest_moves": "Cr by 2.6 Å", "r2SCAN_energies_along_it_eV": [0.09, 0.36, 1.0, 1.21, 1.0, 0.36, 0.09]}], "a_sequence_of_hops_that_repeats": [1, 2, 1], "at_the_highest_saddle": "Nearest to the guest are 12 Pt at 2.67 to 2.98 Å.", "r2SCAN_top_of_the_lowest_path_found_that_passes_through_A_as_relaxed_eV": 1.47}, "r2SCAN_as_relaxed_by_sites_in_the_supercell_eV": {"108": 1.46}, "structures": {"about": "The cells are the host's r²SCAN ones. The atoms are those within 4.5 Å of the guest, in Å from it, as r²SCAN relaxed them. The saddle needn't lie beside the lowest form.", "space_group": "Fm-3m (225)", "conventional_cell_ang": [[3.94, 0.0, 0.0], [0.0, 3.94, 0.0], [0.0, 0.0, 3.94]], "supercell_ang": [[0.0, 0.0, 11.82], [11.82, 0.0, 0.0], [0.0, 11.82, 0.0]], "lowest_form": ["Cr 0.00 0.00 0.00", "Pt -0.01 -1.93 -1.93", "Pt -0.01 1.93 1.93", "Pt -0.01 -1.93 1.93", "Pt -0.01 1.93 -1.93", "Pt -1.98 -1.89 0.00", "Pt -1.98 1.90 0.00", "Pt -1.98 0.00 1.90", "Pt -1.98 0.00 -1.90", "Pt 1.96 1.94 0.00", "Pt 1.96 -1.94 0.00", "Pt 1.96 0.00 -1.95", "Pt 1.96 0.00 1.95", "Pt 0.02 -3.94 0.00", "Pt 0.02 0.00 3.95", "Pt 0.02 0.00 -3.95", "Pt 0.02 3.95 0.00", "Pt 3.97 0.00 0.00"], "highest_saddle": ["Cr 0.00 0.00 0.00", "Pt -1.87 1.91 0.00", "Pt 1.85 -0.05 -1.93", "Pt 1.85 -0.05 1.93", "Pt 1.84 -2.01 0.00", "Pt -0.09 1.82 -2.11", "Pt -0.09 1.82 2.11", "Pt -2.01 -0.09 1.93", "Pt -2.01 -0.09 -1.93", "Pt -0.07 -2.04 1.94", "Pt -0.07 -2.04 -1.94", "Pt -2.00 -2.04 0.00", "Pt 0.88 2.85 0.00", "Pt 3.77 -0.02 0.00", "Pt -0.08 -0.15 -3.98", "Pt -0.08 -0.15 3.98", "Pt -4.00 -0.07 0.00", "Pt -0.06 -4.08 0.00"]}, "notes_on_the_results": {"doubts": ["In r²SCAN the guest polarises the host, so that the supercell has 14 Bohr magnetons at the lowest form, and 8 at the saddle. The barrier is between those two states."]}, "warnings_in_any_run_including_those_set_aside": {"cutoff_below_recommended": "The cutoff of 420 eV is below the recommended 500 eV.", "neb_electronic_states": "The barrier may be based on energies from two different electronic states."}, "run_times": ["a stretch of the search, which is many r²SCAN relaxations and elastic bands, in our DFT code, 2 runs (107 atoms): 4,598 to 6,212 s each on 32 vCPUs (AMD EPYC).", "r²SCAN single point, at the higher cutoff and on the finer mesh, in our DFT code, 5 runs (107 atoms): 486 to 533 s each on 16 vCPUs (AMD EPYC).", "r²SCAN single point, at the higher cutoff and on the finer mesh, in our DFT code, 10 runs (107 atoms): 923 to 2,170 s each on 32 vCPUs (AMD EPYC, Intel Xeon).", "r²SCAN relaxation and single point of a cell without the pair, in our DFT code, 3 runs (107 to 108 atoms): 673 to 891 s each on 16 vCPUs (AMD EPYC).", "r²SCAN relaxation and single point of a cell without the pair, in our DFT code, 2 runs (108 atoms): 1,228 to 2,564 s each on 32 vCPUs (AMD EPYC, Intel Xeon)."]}